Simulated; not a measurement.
{"formula": "Sr4Cu", "space_group": "I4/m", "property": "plasma frequency and Fermi velocity", "method": {"name": "r²SCAN", "program": "The DFT code and BoltzTraP2 26.3.1", "known_error": "In our tests on 28 metals, its plasma frequencies missed the measured ones by 13% in the median and were mostly too high, most of all in the magnets Fe and FeSn, at 1.7 and 2.6 times the measured."}, "notes": ["BoltzTraP2 interpolated the bands from 404 irreducible k-points. The sums over the Fermi surface are at 300 K, without spin–orbit coupling. The plasma frequency is Drude's, unscreened. All electrons are taken to have one mean free path λ, which isn't calculated. Correlations that make electrons heavier are left out.", "These are the figures of the magnetic order that is given, and can change much with that order."], "caution": "The crystal's structure or ground state is in some doubt; see the notes after the results.", "values": {"plasma_frequency_eV": 2.8, "rms_fermi_velocity_1e5_m_per_s": 3.9, "resistivity_times_mean_free_path_1e-16_ohm_m2": 28.2, "lowest_plasma_frequency_eV": 2.72, "highest_plasma_frequency_eV": 2.95, "resistivity_times_mean_free_path_along_best_axis_1e-16_ohm_m2": 25.2, "resistivity_times_mean_free_path_along_worst_axis_1e-16_ohm_m2": 30.0, "spin_polarisation_of_current_percent": -5}, "structure": {"cell": {"a": 10.394, "c": 4.007}, "sites": [["Sr", "8h", 0.2505, 0.4383, 0], ["Cu", "2a", 0, 0, 0]], "relaxed_in": "r²SCAN", "starting_structure": "a calculated one from the Alexandria database"}, "ground_state": {"method": "r²SCAN", "program": "dft", "energy_above_hull_meV_per_atom": null, "magnetic_order": "ferromagnetic", "kind_of_order_is_decided_in_this_method": false}, "notes_on_the_results": {"notes": ["The plasma frequency is 2.72 eV in the ab plane and 2.95 along c, with a root mean square of 2.80.", "The resistivity times λ is 30.0 × 10⁻¹⁶ Ω m² in the ab plane and 25.2 along c, with a harmonic mean of 28.2.", "The mean plasma frequency is 1.93 eV for the majority spin and 2.02 eV for the minority spin, which add in squares. In these sums the two spins have 0.38 and 0.47 states per eV and atom, with root-mean-square velocities of 4.03 and 3.78 × 10⁵ m/s. With one relaxation time, the current's spin polarisation is 5%, in favour of the minority spin.", "The remaining notes are on the crystal's structure and ground state.", "The magnetic order is undecided, since no order with opposed spins was tried. DFT often gives a metal weak moments that the real one lacks, so this one's may not be real."]}, "run_times": {"this_property": ["r²SCAN single point with band energies, 5 runs (5 atoms, 648 k-points, spin-polarised): from 45 s (bands at 143 k-points) to 60 s (bands at 404 k-points) on 16 vCPUs (Intel Xeon), summing to 4.2 min.", "BoltzTraP2, band interpolation and Boltzmann transport, 3 runs (5 atoms, 10 bands): from 5 s (56 irreducible k-points) to 8 s (404 irreducible k-points) on 4 vCPUs (AMD EPYC), summing to 20 s.", "Together these used 69 vCPU-minutes."]}}